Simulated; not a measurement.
{"formula": "AgGaSe2", "space_group": "I-42d", "property": "relaxed structure and ground state", "method": {"name": "SCAN", "program": "VASP 6.6.1", "in_general": "The crystal is relaxed with density functional theory in VASP, a plane-wave PAW code, using SCAN, a meta-GGA functional, with spin. DFT starts from a learned potential's guess (PET-MAD or PET-OMat) where that lies near the starting structure, and from the starting structure too where the guess goes far. A few collinear magnetic orders are tried wherever a moment survives, and the relaxation keeps the starting symmetry unless such an order lowers it. All this is at 0 K, for perfectly ordered crystals, without zero-point energy, spin–orbit coupling, a Hubbard U or long-range dispersion forces. VASP gives the energies, forces and stresses, and our own optimiser moves the atoms and the cell, with the stress corrected for the finite cutoff."}, "structure": {"cell": {"a": 5.981, "c": 11.047}, "sites": [["Ag", "4a", 0, 0, 0], ["Ga", "4b", 0, 0, 0.5], ["Se", "8d", 0.2805, 0.25, 0.125]], "relaxed_in": "SCAN", "starting_structure": "a measured one from the Crystallography Open Database", "before_relaxation": {"space_group": "I-42d", "cell": {"a": 5.973, "c": 10.88}, "sites": [["Ag", "4a", 0, 0, 0], ["Ga", "4b", 0, 0, 0.5], ["Se", "8d", 0.27, 0.25, 0.125]]}}, "values": {"volume_Å3_per_atom": 24.7, "density_g_per_cm3": 5.64, "formation_energy_eV_per_atom": -0.475, "band_gap_eV": 0.68, "least_direct_gap_eV": 0.68, "magnetic_order": "none"}, "measured": ["Measured at an unlisted temperature: a = 5.973 Å and c = 10.880 Å (Hahn et al., Zeitschrift für anorganische und allgemeine Chemie, 1953; COD 1509351). The relaxed volume is 1.8% larger. In the measured cell, the relaxed fractional coordinates put every atom within 0.07 Å of its measured place."], "notes_on_the_results": {"notes": ["Relaxed AgGaSe₂: space group I-42d, 8 atoms in the primitive cell, 24.70 Å³ per atom, 5.64 g/cm³", "Neighbours: Ag has 4 Se at 2.64 Å [AgSe₄ tetrahedron, angles 106 to 117°]. Ga has 4 Se at 2.42 Å [GaSe₄ tetrahedron]. Se has 2 Ga at 2.42 Å and 2 Ag at 2.64 Å.", "Formation energy: −0.475 eV per atom, from fcc Ag (space group Fm-3m), α-Ga (space group Cmce) and trigonal Se (space group P3_121).", "Magnetism: no moments survive from a start with parallel spins.", "Band gap (SCAN): 0.68 eV, direct, at Γ."]}, "run_times": {"this_calculation": ["VASP, SCAN single point, 3 runs (8 atoms): from 9.3 min (3×3×3 k-mesh, spin-polarised, light settings) to 10 min (128 k-points) on 4 vCPUs (Intel Xeon), summing to 29 min.", "The learned potential PET-OMat, finite-difference Hessian to precondition DFT's relaxation (8 atoms): 11 s on 4 vCPUs (AMD EPYC).", "VASP, SCAN relaxation (8 atoms, 75 k-points, 3 steps): 10 min on 16 vCPUs (Intel Xeon).", "VASP, SCAN single point with band energies (8 atoms, 5×5×5 k-mesh, bands at 73 k-points): 3.8 min on 16 vCPUs (AMD EPYC).", "Together these used 5.7 vCPU-hours."]}}